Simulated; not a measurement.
{"formula": "RhAl6", "space_group": "Cmcm", "property": "Bader charges", "method": {"name": "r²SCAN, with Bader's analysis of the density", "program": "our DFT code", "known_error": "In our tests on over 100 crystals, our DFT code's and VASP's mean charges of an element differed by 0.01 e in the median, and by about 0.3 e at most, in perchlorates, where our DFT code's match a calculation with all the electrons."}, "notes": ["Sites are numbered by element in the order of the structure's list, and are given only where an element's atoms differ by 0.05 e or more.", "A Bader charge is not an oxidation state: in a salt it's usually smaller, and in an alloy it also counts how the atoms share the space.", "Our own script averages the atoms' charges, and gives any maximum of the density on a bond between two like atoms of a non-metal or metalloid to those atoms.", "Electrons between the atoms, as in an electride, count as an atom's unless the density has a maximum there."], "values": {"mean_charges_e": {"Rh": -4.82, "Al": 0.8}, "charges_of_unlike_sites_e": {"Al1": 0.74, "Al2": 0.51, "Al3": 1.16}, "mean_basin_volumes_Å3": {"Rh": 35.2, "Al": 12.3}}, "structure": {"cell": {"a": 7.476, "b": 6.492, "c": 8.961}, "sites": [["Rh", "4c", 0, 0.0324, 0.25], ["Al", "8e", 0.1838, 0, 0], ["Al", "8f", 0, 0.3591, 0.1], ["Al", "8g", 0.1793, 0.6954, 0.25]], "relaxed_in": "r²SCAN", "starting_structure": "a calculated one from the Alexandria database"}, "ground_state": {"method": "r²SCAN", "program": "our DFT code", "energy_above_hull_meV_per_atom": 55, "magnetic_order": "none"}, "run_times": {"this_property": ["Our DFT code, r²SCAN single point with Bader charges (14 atoms, 400 k-points): 29 s on 16 vCPUs (AMD EPYC)."]}}